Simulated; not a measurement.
{"title": "HBr breaking the Ge–Ge back bond of (*Ge)₃GeBr, on Ge(111), with one H on each top Ge atom", "sort": "cleavage of a back bond", "process": "chemical etching, by neutral molecules or atoms in a vacuum, with no ions, light or solvent", "equation": "(*Ge)₃GeBr + HBr(g) → (*Ge)₂GeBr₂ + *GeH", "notation": "A star marks an atom that is bound to the rest of the solid, a dot a dangling bond, and (g) one molecule or atom in the gas.", "surface": "Ge(111), with one H on each top Ge atom. On the reacting Ge atom, Br took the place of H.", "molecules": ["HBr, hydrogen bromide"], "series": [{"series": "A molecule breaks one of a surface atom's bonds (the proton's relay: none; the surface: Ge(111), with one H on each top Ge atom; the site: 1; the bond: to *Ge (a back bond); the atom's end groups: Br; the atom's bonds to the solid: 3)", "what_changes": "the etchant", "here": "HBr"}, {"series": "A molecule breaks one of a surface atom's bonds (the etchant: HBr; the proton's relay: none; the surface: Ge(111), with one H on each top Ge atom; the site: 1; the bond: to *Ge (a back bond); the atom's bonds to the solid: 3)", "what_changes": "the atom's end groups", "here": "Br"}, {"series": "A molecule breaks one of a surface atom's bonds (the etchant: HBr; the proton's relay: none; the atom's end groups: Br; the atom's bonds to the solid: 3; the kind of bond: one to the solid)", "what_changes": "the surface and its site, and where an atom has unlike bonds the one that breaks", "here": "Ge(111), with one H on each top Ge atom; site 1; (*Ge)₃GeBr; bond to *Ge (a back bond)"}, {"series": "A molecule breaks one of a surface atom's bonds (the etchant: HBr; the proton's relay: none; the surface: Ge(111), with one H on each top Ge atom; the site: 1; the atom's end groups at first: Br; the kind of bond: one to the solid; the earlier steps' gas: HBr)", "what_changes": "the number of earlier steps on that atom", "here": "0, (*Ge)₃GeBr, bond to *Ge (a back bond)"}, {"series": "A molecule breaks one of a surface atom's bonds (the etchant: HX; the proton's relay: none; the surface: Ge(111), with one H on each top Ge atom; the site: 1; the bond: to *Ge (a back bond); the atom's end groups: X; the atom's bonds to the solid: 3)", "what_changes": "the halogen X", "here": "Br"}], "method": {"slab": "The slab was cut from the bulk crystal, with 3 bilayers and an H-capped back. The lowest bilayer and its H are held. For this record DFT relaxed all but the 27 held atoms of the slab's 72 (Ge₅₄H₁₇Br), in a periodic cell of 12.00 by 12.00 Å at 120° (1.25 nm²) that is 27.5 Å high. The cell's sides and the held atoms' places were set beforehand, with our DFT code, another plane-wave PAW code.", "dft": "Plane-wave PAW DFT in VASP 6.6.1, with a cutoff of 500 eV, a 2×2 mesh of k-points shifted from Γ by 0.5 and 0.5 of a step, Gaussian smearing of 0.01 eV and a dipole correction. Each gas is one molecule in a box, at the same cutoff. The PAW datasets are VASP's Br_GW, Ge_GW, Ge_d and H_GW, whose projectors are applied in real space on slabs. Of an element's two, the one with the d shell as valence is for its atoms in the bonds that the search named, those that leave, those bound to N, O or F before the step, and a gas's. Structures were converged on r²SCAN+rVV10's own forces, to 0.045 eV/Å unless a doubt says otherwise, by our optimiser, in which a learned potential only chooses the next point. Each energy is then a single point from a fresh start, with its total moment held at a whole number. Where a closed shell on a slab had orbitals that polarise easily, or a narrow gap, a start with opposed moments was tried too, and a triplet if that won, if the gap was narrow or, in r²SCAN+rVV10, if one atom had filled and empty levels close together. A molecule with a small gap was tried at other total moments. Other methods began from r²SCAN+rVV10's moments, and on a slab kept an open shell's total. The lowest state is given, and that search can miss a lower one. The values in HSE06-D3(BJ), rev-vdW-DF2 and RPBE are such single points on r²SCAN+rVV10's structures, and not those methods' own minima or saddles. RPBE has no dispersion term, so can put a state that dispersion binds, as it does a large adsorbed molecule, far too high. Short launches in RPBE start each run, seed its spins, and print the charges of r²SCAN+rVV10's orbitals, which they then hold still. Their energies and forces, of which VASP can warn, aren't used. HSE06's exact exchange is on VASP's coarser grid (PRECFOCK = Fast), which by an estimate puts about 1% of such cases off by 0.02 to 0.05 eV, or over 10% of a small value.", "search": "Paths were searched with the potential PET-MAD (PET-MAD-S 1.6, learned from r²SCAN without spin), with D3(BJ) added. From 3 choices of reacting atoms it relaxed 98 poses with the bonds half made, tried to climb from 4 of them to saddles, and drove the bonds from 26 other starts, and found 4 paths, repeats included. One of the lowest paths was then tried in DFT. Each saddle has a negative curvature in DFT, and was followed down on both sides. A lower path, or another reaction altogether, may exist. Any barrier between the gas and the path's start wasn't searched for in DFT. Beside those counts, a second search from 25 new starts, with another learned potential, offered DFT no further path. The lowest product was also sought by a second search, from new starts.", "clusters": "A value “on a cluster” is the slab's in HSE06-D3(BJ), plus the named method's less HSE06-D3(BJ)'s on H16Br2Ge7, which is cut from each structure around the reacting atoms, with H on its 13 cut bonds. A gas is its own cluster. Those runs are PySCF's, all-electron and scalar-relativistic (X2C), with density fitting and no counterpoise correction. The functionals are in x2c-TZVPPall with added diffuse functions, and the VV10 and rVV10 terms are evaluated on densities that were converged without them. Whatever the cluster leaves out, such as most of a molecule's binding by dispersion, stays the hybrid's. As a test of the cut, the change from r²SCAN+rVV10 to HSE06-D3(BJ) in the barrier differs by 0.01 eV between cluster and slab, or 0% of that value. In six steps of deposition, ωB97M-V's values on a cluster lay a mean 0.07 eV (6%) from its values on the whole slab in our DFT code, mostly binding more, and 0.19 eV (25%) for one adsorption.", "zero_point_terms": "They are harmonic, from the vibrations of 12 atoms at and around the reacting bonds, with all the others held. DFT's are from central differences of 0.03 Å, which soften the turning of an X–H, so that a free H₂'s or HF's reads up to about 200i cm⁻¹. "}, "known_errors": ["Where 17 saddles from the same search were set against experiments, mostly for small molecules on silicon and metals, r²SCAN+rVV10's energy from the gas was off by 0.38 eV on average (70% of their mean size), and too low in 16. Against seven measured activation energies of eliminations from silanes, halodisilanes and germanes in the gas, r²SCAN+rVV10 with zero-point terms was off by 0.18 eV on average (8%), and missed our mark on the changes between like reactions (0.28 eV off, or about 100% of their mean size). On those molecules ωB97M-V (7%) and CCSD(T) (5%) met our marks. The highest step of one atom's removal didn't predict the measured activation energies of eight whole etches of Si and SiO₂, and missed our mark. Three of those, all by halogens or their atoms, had a stage for which no path to a stable product was found, and the other five were off by 0.8 eV on average (about 80%). These checks, and any counts of repeated searches, are from calculations in our DFT code, another code. The quickest 26 of 28 steps that were searched afresh in both codes had the same sort of outcome, though in one a search found only a part of the path. Their r²SCAN+rVV10 barriers and other energies differed by a mean 0.018 eV (under 2%), and by at most 0.05 eV but for two reaction energies (0.13 and 0.28 eV), whose searches probably found different products. The other 2 weren't compared.", "In a random 44 steps with a whole barrier, a harder search from another seed moved that by a mean 0.04 eV (3%), and lowered no highest saddle by over 0.05 eV, but in two it found only a barrier 0.3 or 0.5 eV (5 or 48%) higher. Of eight with a partial or stray path, it lowered one by 1.05 eV (75% of those barriers' mean). Of 11 with no barrier, it gave a saddle in one. ", "Energies are electronic ones, extrapolated to no smearing, with no zero-point, thermal or entropy terms and no spin–orbit coupling. They hold for this slab and coverage, and the slab's size wasn't varied for this case."], "reacting_bonds": {"mechanism_searched": "The reacting Ge atom gains Br, and the Ge atom from which it parts gains H.", "site_and_mechanism": "directly", "bonds_to_form": ["Ge46–Br73", "Ge40–H74"], "bonds_to_break": ["Br73–H74", "Ge46–Ge40"]}, "outcome": "One saddle was found on the path.", "values": [{"quantity": "barrier", "definition": "The energy of the saddle less that of the path's start.", "eV": {"r²SCAN+rVV10": 1.93, "HSE06-D3(BJ)": 2.03, "rev-vdW-DF2": 1.78, "RPBE": 2.21, "ωB97M-V on a cluster": 2.15}, "agreement": "The slab's 3 methods with dispersion span 0.25 eV, or 13% of r²SCAN+rVV10's value.", "zero_point_term_to_add_eV": {"r²SCAN+rVV10": -0.06}}, {"quantity": "saddle's energy from the gas", "definition": "The energy of the saddle less that of the reactants apart. It's negative where the saddle lies below the gas's level.", "eV": {"r²SCAN+rVV10": 1.71, "HSE06-D3(BJ)": 1.74, "rev-vdW-DF2": 1.54, "RPBE": 2.22, "ωB97M-V on a cluster": 1.92}, "agreement": "The slab's 3 methods with dispersion agree on the sign, and span 0.20 eV, or 12% of r²SCAN+rVV10's value. RPBE, without dispersion, has the same sign as r²SCAN+rVV10.", "zero_point_term_to_add_eV": {"r²SCAN+rVV10": -0.02}}, {"quantity": "reverse barrier", "definition": "The energy of the saddle less that of the path's end.", "eV": {"r²SCAN+rVV10": 1.23, "HSE06-D3(BJ)": 1.29, "rev-vdW-DF2": 1.1, "RPBE": 1.15, "ωB97M-V on a cluster": 1.46}, "agreement": "The slab's 3 methods with dispersion span 0.19 eV, or 15% of r²SCAN+rVV10's value.", "zero_point_term_to_add_eV": {"r²SCAN+rVV10": -0.08}}, {"quantity": "adsorption energy", "definition": "The energy of the path's start less that of the reactants apart. It's negative where the gas binds, before it reacts. Only places near the reacting sites were searched.", "eV": {"r²SCAN+rVV10": -0.23, "HSE06-D3(BJ)": -0.29, "rev-vdW-DF2": -0.24, "RPBE": 0.01, "ωB97M-V on a cluster": -0.23}, "agreement": "The slab's 3 methods with dispersion agree on the sign, and span 0.06 eV, or 26% of r²SCAN+rVV10's value.", "zero_point_term_to_add_eV": {"r²SCAN+rVV10": 0.03}}, {"quantity": "reaction energy", "definition": "The energy of the path's end less that of the reactants apart. It's negative where the step releases energy. The product is the minimum in which this path ends, and may not be the lowest.", "eV": {"r²SCAN+rVV10": 0.48, "HSE06-D3(BJ)": 0.45, "rev-vdW-DF2": 0.44, "RPBE": 1.07, "ωB97M-V on a cluster": 0.46}, "agreement": "The slab's 3 methods with dispersion agree on the sign, and span 0.04 eV, or 8% of r²SCAN+rVV10's value. RPBE, without dispersion, has the same sign as r²SCAN+rVV10.", "zero_point_term_to_add_eV": {"r²SCAN+rVV10": 0.06}}], "rate_constants": {"about": "log₁₀ of rates in s⁻¹ over one saddle at one site, by harmonic transition-state theory. Each takes its method's energies, and r²SCAN+rVV10's quantum vibrations of the atoms that the zero-point terms cover, with those under 50 cm⁻¹ raised to that. The spread is that of the methods with dispersion. It isn't the whole error, since tunnelling, other paths, anharmonic motion and the other atoms' entropy are left out. None is given where a barrier is too low for the theory, or from a molecule that the method binds by under 3kT. They haven't been checked against measurements, and aren't rates of growth or etching.", "tables": [{"of": "From the gas over the saddle. It's for a free site and an ideal gas at 1 Torr, and holds while adsorbed molecules mostly desorb again. None is given where they would mostly fill the site.", "rates": [{"celsius": 25, "log10_per_second": {"r²SCAN+rVV10": -25.8, "HSE06-D3(BJ)": -26.3, "rev-vdW-DF2": -23.1, "RPBE": -34.5, "ωB97M-V on a cluster": -29.5}, "spread_in_decades": 6.4}, {"celsius": 250, "log10_per_second": {"r²SCAN+rVV10": -13.5, "HSE06-D3(BJ)": -13.8, "rev-vdW-DF2": -11.9, "RPBE": -18.4, "ωB97M-V on a cluster": -15.6}, "spread_in_decades": 3.7}, {"celsius": 600, "log10_per_second": {"r²SCAN+rVV10": -6.8, "HSE06-D3(BJ)": -7.0, "rev-vdW-DF2": -5.9, "RPBE": -9.8, "ωB97M-V on a cluster": -8.1}, "spread_in_decades": 2.2}]}, {"of": "From the path's start over the saddle. The molecule can desorb instead, so this doesn't rank gases by how readily they react.", "rates": [{"celsius": 25, "log10_per_second": {"r²SCAN+rVV10": -19.4, "HSE06-D3(BJ)": -21.1, "rev-vdW-DF2": -16.9, "RPBE": null, "ωB97M-V on a cluster": -23.1}, "spread_in_decades": 6.2}, {"celsius": 250, "log10_per_second": {"r²SCAN+rVV10": -5.8, "HSE06-D3(BJ)": -6.7, "rev-vdW-DF2": -4.3, "RPBE": null, "ωB97M-V on a cluster": -7.9}, "spread_in_decades": 3.6}, {"celsius": 600, "log10_per_second": {"r²SCAN+rVV10": null, "HSE06-D3(BJ)": 0.9, "rev-vdW-DF2": null, "RPBE": null, "ωB97M-V on a cluster": null}}]}, {"of": "Backwards from the path's end over the saddle.", "rates": [{"celsius": 25, "log10_per_second": {"r²SCAN+rVV10": -6.4, "HSE06-D3(BJ)": -7.4, "rev-vdW-DF2": -4.2, "RPBE": -5.1, "ωB97M-V on a cluster": -10.4}, "spread_in_decades": 6.2}, {"celsius": 250, "log10_per_second": {"r²SCAN+rVV10": 2.2, "HSE06-D3(BJ)": 1.6, "rev-vdW-DF2": 3.4, "RPBE": 2.9, "ωB97M-V on a cluster": -0.1}, "spread_in_decades": 3.5}, {"celsius": 600, "log10_per_second": {"r²SCAN+rVV10": 6.7, "HSE06-D3(BJ)": 6.4, "rev-vdW-DF2": 7.5, "RPBE": 7.2, "ωB97M-V on a cluster": 5.4}, "spread_in_decades": 2.1}]}]}, "notes": ["A separate search over sites and conformers found no product of this equation alone that lies more than 0.05 eV below this path's."], "states": {"about": "All of these are r²SCAN+rVV10's, unless a key names another method. An atom's number is its place in the cell, and a bonded neighbour is any atom within about 1.3 times the sum of the covalent radii, which at a saddle can be a mere contact. Energies count from the surface before the step, with any arriving gas far away. An imaginary wavenumber is from DFT's curvature along a direction that the optimiser's model gave, so its size is roughly a lower limit. Stiff vibrations are the harmonic ones above 1300 cm⁻¹, of the atoms around the reacting bonds alone. A slab's gap and edges are those of the whole thin slab at its k-points, surface states and underside included, so they aren't the material's own. Those points omit Γ, so they can overstate even the slab's gap, and serve only to compare states. Where a molecule has no bound empty level, its LUMO is a state of its box. The dipole is the whole cell's, and is positive where its positive end is on top. Bader's charges are left out where their basins were doubtful, and on a slab with covalent bonds between like atoms, where their signs can mislead. Hirshfeld's are on another scale, and are usually several times smaller. ", "in_order": [{"state": "the surface before the step", "is": "a minimum", "lengths_Å": {"Ge46–Ge40": 2.44}, "stiff_vibrations_per_cm": [2077, 2081], "bonded_neighbours_Å": {"Ge40": "Ge50 2.44, Ge49 2.44, Ge46 2.44, Ge31 2.45", "Ge46": "Br72 2.36, Ge40 2.44, Ge39 2.44, Ge37 2.44"}, "hirshfeld_charges_e": {"Ge40": 0.0, "Ge46": 0.08}, "gap_eV": {"r²SCAN+rVV10": 1.49, "HSE06-D3(BJ)": 1.82}, "band_edges_from_the_vacuum_eV": {"r²SCAN+rVV10": {"highest_filled": -4.98, "lowest_empty": -3.49}, "HSE06-D3(BJ)": {"highest_filled": -5.16, "lowest_empty": -3.34}}, "dipole_e_Å": -0.21}, {"state": "the arriving gas", "is": "a molecule of HBr", "lengths_Å": {"Br73–H74": 1.42}, "stiff_vibrations_per_cm": [2650], "bonded_neighbours_Å": {"Br73": "H74 1.42", "H74": "Br73 1.42"}, "hirshfeld_charges_e": {"Br73": -0.09, "H74": 0.09}, "homo_lumo_gap_eV": {"r²SCAN+rVV10": 6.77, "HSE06-D3(BJ)": 7.31}}, {"state": "the path's start", "is": "a minimum", "energy_eV": -0.23, "lengths_Å": {"Ge46–Br73": 5.34, "Ge40–H74": 4.63, "Br73–H74": 1.44, "Ge46–Ge40": 2.44}, "stiff_vibrations_per_cm": [2077, 2094, 2420], "bonded_neighbours_Å": {"Ge40": "Ge50 2.43, Ge49 2.44, Ge46 2.44, Ge31 2.45", "Ge46": "Br72 2.38, Ge40 2.44, Ge39 2.44, Ge37 2.44", "Br73": "H74 1.44", "H74": "Br73 1.44"}, "hirshfeld_charges_e": {"Ge40": 0.0, "Ge46": 0.08, "Br73": -0.08, "H74": 0.04}, "gap_eV": {"r²SCAN+rVV10": 1.48, "HSE06-D3(BJ)": 1.82}, "dipole_e_Å": -0.36}, {"state": "the saddle", "is": "a saddle", "energy_eV": 1.71, "lengths_Å": {"Ge46–Br73": 3.3, "Ge40–H74": 1.79, "Br73–H74": 2.24, "Ge46–Ge40": 2.95}, "angles_deg": {"H74–Br73–Ge46": 29, "Ge40–Ge46–Br73": 72, "Br73–H74–Ge40": 131, "Ge46–Ge40–H74": 32}, "imaginary_wavenumber_per_cm": 325, "stiff_vibrations_per_cm": [2090, 2136], "bonded_neighbours_Å": {"Ge40": "H74 1.79, Ge49 2.42, Ge50 2.45, Ge31 2.50, Ge46 2.95", "Ge46": "H74 1.73, Br72 2.33, Ge39 2.44, Ge37 2.44, Ge40 2.95", "Br73": "none", "H74": "Ge46 1.73, Ge40 1.79"}, "hirshfeld_charges_e": {"Ge40": 0.08, "Ge46": 0.15, "Br73": -0.27, "H74": -0.05}, "gap_eV": {"r²SCAN+rVV10": 1.09, "HSE06-D3(BJ)": 1.47}, "dipole_e_Å": -0.61}, {"state": "the path's end", "is": "a minimum", "energy_eV": 0.48, "lengths_Å": {"Ge46–Br73": 2.36, "Ge40–H74": 1.55, "Br73–H74": 2.93, "Ge46–Ge40": 3.51}, "stiff_vibrations_per_cm": [1959, 2101, 2106], "bonded_neighbours_Å": {"Ge40": "H74 1.55, Ge31 2.40, Ge50 2.42, Ge49 2.42", "Ge46": "Br73 2.36, Br72 2.39, Ge39 2.50, Ge37 2.50", "Br73": "Ge46 2.36", "H74": "Ge40 1.55"}, "hirshfeld_charges_e": {"Ge40": 0.04, "Ge46": 0.17, "Br73": -0.08, "H74": -0.09}, "gap_eV": {"r²SCAN+rVV10": 1.41, "HSE06-D3(BJ)": 1.79}, "dipole_e_Å": -0.34}]}, "structures": {"about": "Positions in Å of the reacting groups and the atoms that hold them, with the vacuum along +z. The minima and saddles are r²SCAN+rVV10's. The slab is periodic in its plane, so two bonded atoms may be printed a cell apart.", "the path's start": "Ge31 6.01 8.08 11.61; Ge37 1.98 8.10 14.05; Ge39 4.00 4.59 14.05; Ge40 6.04 8.10 14.06; Ge46 4.01 6.93 14.74; Ge49 8.02 6.92 14.85; Ge50 6.01 10.39 14.86; Br72 4.01 6.88 17.12; Br73 4.02 10.43 18.77; H74 4.00 9.17 18.08", "the saddle": "Ge31 5.96 8.07 11.67; Ge37 1.92 8.14 14.13; Ge39 4.04 4.55 13.98; Ge40 6.16 8.20 14.16; Ge46 3.73 6.74 15.00; Ge49 8.06 6.89 14.90; Ge50 6.08 10.51 14.96; Br72 3.44 5.90 17.16; Br73 4.21 9.25 17.09; H74 4.89 7.96 15.40", "the path's end": "Ge31 6.06 8.12 11.51; Ge37 1.89 8.06 14.21; Ge39 3.94 4.52 14.22; Ge40 6.08 8.12 13.91; Ge46 3.39 6.57 15.54; Ge49 7.97 6.90 14.80; Ge50 5.97 10.37 14.80; Br72 2.04 5.78 17.35; Br73 4.97 7.52 17.01; H74 4.74 7.36 14.10"}, "run_times": ["search for the step's paths with the learned potential PET-MAD and D3(BJ) (74 atoms): 2,963 s on 16 vCPUs (AMD EPYC).", "starts for a second search with the learned potential PET-MAD and D3(BJ) (74 atoms): 220 s on 8 vCPUs (AMD EPYC).", "searches for saddles and their ends with a learned potential, and not DFT (74 atoms): 69 s on one shared H100.", "search for the lowest product with the learned potential PET-MAD and D3(BJ) (74 atoms): 161 s on 16 vCPUs (AMD EPYC).", "first guesses at the step's saddles with the learned potential PET-MAD and D3(BJ) (74 atoms): 205 s on 16 vCPUs (AMD EPYC).", "relaxations with a learned potential, and not DFT (74 atoms): 26 s on one shared H100.", "checks of the proposed structures with the learned potential PET-MAD and D3(BJ) (74 atoms): 16 s on 8 vCPUs (AMD EPYC).", "single points of a molecule or a capped cluster in HSE06-D3(BJ), ωB97M-V, r²SCAN+rVV10, in a triple-zeta basis, in PySCF, 4 runs (23 to 25 atoms): 217 to 369 s each on 16 vCPUs (AMD EPYC).", "single points of a molecule or a capped cluster in HSE06-D3(BJ), ωB97M-V, r²SCAN+rVV10, in a triple-zeta basis, in PySCF (2 atoms): 10 s on 8 vCPUs (AMD EPYC)."]}